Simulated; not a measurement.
{"formula": "RbLaPtO3", "space_group": "C2/m", "property": "Bader charges", "method": {"name": "r²SCAN, with Bader's analysis of the density", "program": "our DFT code", "known_error": "In our tests on over 100 crystals, our DFT code's and VASP's mean charges of an element differed by 0.01 e in the median, and by about 0.3 e at most, in perchlorates, where our DFT code's match a calculation with all the electrons."}, "notes": ["Sites are numbered by element in the order of the structure's list, and are given only where an element's atoms differ by 0.05 e or more.", "A Bader charge is not an oxidation state: in a salt it's usually smaller, and in an alloy it also counts how the atoms share the space.", "Our own script averages the atoms' charges, and gives any maximum of the density on a bond between two like atoms of a non-metal or metalloid to those atoms.", "The values leave out spin–orbit coupling."], "caution": "The crystal's structure or ground state is in some doubt; see the notes after the results.", "structure": {"cell": {"a": 13.525, "b": 3.992, "c": 7.918, "beta": 105.54}, "sites": [["Rb", "4i", 0.1388, 0, 0.0611], ["La", "4i", 0.1507, 0, 0.5806], ["Pt", "4i", 0.4918, 0, 0.7144], ["O", "4i", 0.0073, 0, 0.3171], ["O", "4i", 0.3327, 0, 0.6307], ["O", "4i", 0.3512, 0, 0.2277]], "relaxed_in": "r²SCAN", "starting_structure": "a calculated one from the Alexandria database"}, "values": {"mean_charges_e": {"Rb": 0.82, "La": 2.1, "Pt": 0.73, "O": -1.22}, "charges_of_unlike_sites_e": {"O1": -1.14, "O2": -1.26, "O3": -1.24}, "mean_basin_volumes_Å3": {"Rb": 24.6, "La": 18.4, "Pt": 19.4, "O": 13.5}}, "ground_state": {"method": "r²SCAN", "program": "our DFT code", "energy_above_hull_meV_per_atom": 28, "magnetic_order": "none"}, "notes_on_the_results": {"notes": ["The remaining notes are on the crystal's structure and ground state.", "In our tests on compounds of Rh, Ir, Pd, Pt or Au with oxygen or a halogen, so narrow a gap in r²SCAN was typically 45 to 65% narrower than HSE06's, which may itself be too wide."]}, "run_times": {"this_property": ["Our DFT code, r²SCAN single point with Bader charges (12 atoms, 200 k-points): 41 s on 4 vCPUs (Intel Xeon)."]}}